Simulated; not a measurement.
{"formula": "BaCaGeO4", "space_group": "P2_1/m", "property": "electric field gradients and quadrupole couplings", "method": {"name": "r²SCAN", "program": "dft", "known_error": "In our tests on 74 crystals, 83 quadrupole couplings of various elements lay typically 10% from the measured ones, and within 25% four times in five, though small ones can be far off."}, "notes": ["The gradients are for atoms at rest. Vzz is the tensor's principal value of largest size. A coupling is the size of eQVzz/h, for the isotope's tabulated quadrupole moment Q (Stone, IAEA, INDC(NDS)-0833, 2021). A site's number counts its element's sites in the structure's order.", "The remaining notes are on the crystal's structure and ground state.", "The gap in r²SCAN is typically 20 to 30% too narrow, by our tests."], "caution": "Some of these results are doubtful; see the notes after them.", "structure": {"cell": {"a": 5.714, "b": 5.837, "c": 7.109, "beta": 108.07}, "sites": [["Ba", "2e", 0.2133, 0.25, 0.4312], ["Ca", "2e", 0.3042, 0.25, 0.9625], ["Ge", "2e", 0.7536, 0.25, 0.8271], ["O", "2e", 0.9375, 0.25, 0.6685], ["O", "2e", 0.9496, 0.25, 0.0695], ["O", "4f", 0.456, 0.5179, 0.2171]], "relaxed_in": "r²SCAN", "starting_structure": "a calculated one from the Alexandria database"}, "values": {"sites": {"Ba": {"Vzz_1e21_V_per_m2": -14.6, "asymmetry": 0.16, "isotope": "137Ba", "quadrupole_coupling_size_MHz": 83.1, "highest_NQR_line_MHz": 41.7}, "Ca": {"Vzz_1e21_V_per_m2": -2.14, "asymmetry": 0.55, "isotope": "43Ca", "quadrupole_coupling_size_MHz": 2.11, "highest_NQR_line_MHz": 0.438}, "Ge": {"Vzz_1e21_V_per_m2": 3.37, "asymmetry": 0.9, "isotope": "73Ge", "quadrupole_coupling_size_MHz": 16.0, "highest_NQR_line_MHz": 2.48}, "O1": {"Vzz_1e21_V_per_m2": 7.71, "asymmetry": 0.09, "Vzz_axis": "towards a neighbouring Ge", "isotope": "17O", "quadrupole_coupling_size_MHz": 4.77, "highest_NQR_line_MHz": 1.43}, "O2": {"Vzz_1e21_V_per_m2": 8.03, "asymmetry": 0.04, "Vzz_axis": "towards a neighbouring Ge", "isotope": "17O", "quadrupole_coupling_size_MHz": 4.97, "highest_NQR_line_MHz": 1.49}, "O3": {"Vzz_1e21_V_per_m2": 7.57, "asymmetry": 0.25, "Vzz_axis": "towards a neighbouring Ge", "isotope": "17O", "quadrupole_coupling_size_MHz": 4.69, "highest_NQR_line_MHz": 1.39}}}, "ground_state": {"method": "r²SCAN", "program": "dft", "energy_above_hull_meV_per_atom": 64, "magnetic_order": "none"}, "notes_on_the_results": {"notes": ["By Löwdin's projections, O1's p orbital along the axis of Vzz holds 1.55 electrons, and the two across it 1.75 each on average; O2's p orbital along the axis of Vzz holds 1.54 electrons, and the two across it 1.76 each on average; O3's p orbital along the axis of Vzz holds 1.56 electrons, and the two across it 1.74 each on average. These counts move charge from anions to cations, so they compare only between sites with like neighbours, and to about 0.03 electron. In our tests such counts followed large changes of a gradient, but not always those of about 10%.", "Where the asymmetry is near 1, Vzz's sign and axis say little."]}, "run_times": {"this_property": ["r²SCAN single point with electric field gradients (14 atoms, 200 k-points): 5 s on 16 vCPUs (AMD EPYC).", "r²SCAN single point (14 atoms, 200 k-points): 10 s on 16 vCPUs (AMD EPYC).", "Together these used 4.0 vCPU-minutes."]}}